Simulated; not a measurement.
{"what": "Modifying a surface, as before an etch: added F, on bare Al(100)", "coverage": "4 F atoms in the cell, which is 3.1 per nm², or 1/4 for each (1×1) cell of the unreconstructed face", "series": "The coverage changes, through 1, 4, 8, 12, 16, 24 and 32 in the cell.", "method": "Plane-wave PAW DFT in our DFT code, with a smooth cutoff centred on 570 eV, a Γ-centred 3×3 mesh, a dipole correction, and Gaussian smearing of 0.2 eV, extrapolated to zero. Slabs and gases were relaxed in r²SCAN+rVV10. RPBE and rev-vdW-DF2 are single points on the r²SCAN+rVV10 structures and lattice, and of those only rev-vdW-DF2 has dispersion. The cell keeps the untreated lattice, so a modified layer can be strained. Energies have no zero-point, thermal or spin–orbit terms, and none is a barrier. Each slab's energy had a search for lower electronic states, spin-polarised ones included. Each gas is the lowest of a few shapes, in each functional's own lowest spin, which needn't be the measured ground state.", "starting_surface": "Al₈₀, over 127.3 Å². The slab was cut from the bulk crystal, with 5 atomic layers. The lowest 2 are held at the bulk's places.", "search": "Basin hopping with short anneals, on the learned potentials PET-MAD-XS and PET-MAD-S (1.6), which have no spin, tried 7,675 structures, with the added atoms on the surface, in its bonds and beneath it. From the lowest, 200 more were tried on another learned potential. The lowest structures with other added elements were also tried here, first on a learned potential. The surface's own atoms could move, but none was added or lost. A structure didn't count if a molecule had come off, if two like added atoms had bonded, if one lay among the held atoms, or if it stood over 6 Å above the starting top. DFT calculated 20 of them and relaxed 13, with PET-MAD-S choosing the optimiser's steps. DFT ranked them without spin, apart from the few that had a search for lower states. The lowest in this cell needn't be the real surface's form, nor one that it can reach.", "known_errors": "This kind's check against measurements passed for structures, and missed for energies and levels. In r²SCAN+rVV10, 25 bond lengths of adatoms on metals, Si and Ge were off by a mean 1.3% (0.03 Å), and the commonest site was right in all 30 layers, though for I on Ni(100) the lowest structure was a rebuilt one, and not the measured overlayer. It overbound H, O, Cl and I on metals by a mean 12% of the bond to the free atom (0.41 eV in 14 cases, against a mark of 8%), and by 28% in the four with a halogen. On those 14, rev-vdW-DF2 erred by 12% and RPBE by 5%. They take the lowest calculated coverage, which can be below the measured one. In r²SCAN+rVV10, eight changes of a work function, ionisation energy or electron affinity were off by a mean 38% (0.51 eV, against a mark of 25%), and 11 of 12 measured signs were right. The largest error was 87% (2.6 eV), for O on diamond, where the search found a rebuilt layer that the real surface needn't have. Against nine measured enthalpies of reactions among main-group gases, the bare electronic energies were off by a mean 2% (0.16 eV) in r²SCAN+rVV10, 8% in RPBE, 5% in rev-vdW-DF2 and 2% in HSE06. Against four of tungsten's fluorides, which also lack spin–orbit coupling, r²SCAN+rVV10 overbound by a mean 7% (0.9 eV). Removal energies haven't been checked against measurements, and aren't etch rates. They can jump by several eV between coverages, with how well the hole heals. Of about 1,600 whose remaining atoms another calculation also reached, a fifth were over 10% lower with the rest in its lowest known form. RPBE's removal energies can be far below the others'. In one test each on Si, TiN and HfO₂, relaxing the slabs in RPBE at its own volume raised them by 1, 5 and 19% (up to 0.65 eV), which closed under a fifth of that difference. A second search, twice as hard and from another seed, ended over 0.05 eV a cell above or below the first in 3 of 78 plain overlayers, and in 33 of 76 rebuilt layers. Those 33 differed by a median 3% of the mean reaction energy (0.04 eV), and four by over 10%. On the same structures and one k-point, VASP differed from our DFT code by a mean 0.7% in both 173 reaction energies (0.01 eV) and 100 removal energies (0.03 eV). Lower structures can still have been missed. A rebuilt layer's shift of levels depends on the structure that its search ended in, which all the methods share. In 76 such layers a second search moved it by a mean 22% (0.24 eV) in r²SCAN+rVV10, and by up to 2 eV, with a change of sign. It moved 78 plain overlayers' shifts by a mean 4%, and seven of those by 0.05 to 0.5 eV.", "lowest_structure_in_r²SCAN+rVV10": "Back bonds broken in the cell: 8. Added atoms that lie beneath a neighbour: 2. Atoms other than H, N, O, S and halogens that lie over 1.2 Å from the starting places that they best match: 1 Al (up to 2.3 Å; 1 lifted by over 1.5 Å, and at most 2.2).", "reaction_energies_eV (negative is downhill)": [{"reaction": "1/2 F₂(g) → F(surface)", "mean_from_the_starting_surface": {"r²SCAN+rVV10": -4.64, "RPBE": -4.13, "rev-vdW-DF2": -4.45}, "methods_on_its_sign": "they agree", "mean_from_1_to_4_in_the_cell": {"r²SCAN+rVV10": -4.73, "RPBE": -4.23, "rev-vdW-DF2": -4.53}}, {"reaction": "F(g) → F(surface)", "mean_from_the_starting_surface": {"r²SCAN+rVV10": -5.51, "RPBE": -5.11, "rev-vdW-DF2": -5.62}, "methods_on_its_sign": "they agree"}, {"reaction": "HF(g) → F(surface) + 1/2 H₂(g)", "mean_from_the_starting_surface": {"r²SCAN+rVV10": -1.83, "RPBE": -1.43, "rev-vdW-DF2": -1.74}, "methods_on_its_sign": "they agree"}], "taking_off_an_atom": {"about": "The energy to take one atom of the surface into the gas, alone or with ligands from within 5 Å. PET-MAD-S ranked up to 12 unlike atoms that have enough within that reach, mostly with only their own and the nearest others, and DFT relaxed what the easiest of those left behind. That had no further search, so each value is an upper bound on its reaction's energy in this cell. A lone atom was taken from a modified site. Bonds and moves are net changes, since a like atom can drop into the hole. Only these products were tried.", "from_this_surface": [{"leaves_as": "AlF(g)", "its_unpaired_electrons_in_r²SCAN+rVV10": 0, "energy_eV": {"r²SCAN+rVV10": 2.66, "RPBE": 1.73, "rev-vdW-DF2": 2.03}, "methods_on_the_sign": "they agree", "bonds_cut": {"Al–Al": 8, "Al–F": 2}, "net_bonds_gained_by_the_rest": {"Al–Al": 1}, "its_ligands": "It had none of its 1 ligand, and took 1 from other atoms.", "atoms_tried": 9, "largest_move_of_the_rest_Å": 1.13}, {"leaves_as": "AlF₃(g)", "its_unpaired_electrons_in_r²SCAN+rVV10": 0, "energy_eV": {"r²SCAN+rVV10": 2.37, "RPBE": 1.31, "rev-vdW-DF2": 2.04}, "methods_on_the_sign": "they agree", "bonds_cut": {"Al–F": 3}, "its_ligands": "It had 3 of its 3 ligands already.", "atoms_tried": 3, "largest_move_of_the_rest_Å": 0.16}], "from_the_starting_surface": [{"leaves_as": "Al(g)", "its_unpaired_electrons_in_r²SCAN+rVV10": 1, "energy_eV": {"r²SCAN+rVV10": 4.15, "RPBE": 3.53, "rev-vdW-DF2": 3.69}, "methods_on_the_sign": "they agree", "bonds_cut": {"Al–Al": 8}, "atoms_tried": 1, "largest_move_of_the_rest_Å": 0.09}]}, "the_modified_layer": {"about": "All in r²SCAN+rVV10, as means over each group. For the surface's own atoms, two numbers are the values before and after the modification. Bonds are judged by distance. A back bond joins two of the starting surface's atoms, other than H and terminal groups, and counts as broken once it's 25% longer or another atom has gone into it. ICOHP (more negative for a stronger covalent bond, and not a bond energy) and the bond order ICOBI come from our DFT code's own, still provisional projection, and compare only between bonds of the same elements. Bader's charges are left out where their basins are in doubt. Löwdin's depend on the projection, and show only trends.", "added_atoms": [{"atoms": "2 F, bonded to 2 Al, with at least one of those over 0.6 Å above it", "height_over_those_Å": 0.37, "Bader_charge_e": -0.97, "Löwdin_charge_e": -0.48, "F–Al": {"length_Å": 1.861, "range_Å": [1.71, 2.01], "ICOHP_eV": -4.65, "ICOBI": 0.37}}, {"atoms": "1 F, bonded to 2 Al", "height_over_those_Å": 0.6, "Bader_charge_e": -0.97, "Löwdin_charge_e": -0.47, "F–Al": {"length_Å": 1.813, "range_Å": [1.73, 1.9], "ICOHP_eV": -4.83, "ICOBI": 0.37}}, {"atoms": "1 F, bonded to 1 Al", "height_over_those_Å": 1.62, "Bader_charge_e": -0.87, "Löwdin_charge_e": -0.53, "F–Al": {"length_Å": 1.629, "ICOHP_eV": -7.71, "ICOBI": 0.68}}], "lowest_and_highest_added_atom_over_the_starting_top_Å": [1.5, 3.85], "mean_distance_to_the_nearest_like_added_atom_Å": {"F": 2.7}, "the_surface's_atoms": [{"atoms": "3 Al, bonded to 1 F of the added atoms", "rise_Å": 0.01, "Bader_charge_e": [0.0, 0.36], "change_of_Löwdin_charge_e": 0.27, "back_bonds_an_atom": {"before": 8.0, "kept": 7.0, "broken": 1.0}, "kept_back_bonds": {"to": "Al", "length_Å": [2.842, 2.843], "ICOHP_eV": [-1.99, -2.1], "ICOBI": [0.31, 0.322]}}, {"atoms": "1 lifted Al, bonded to 4 F of the added atoms", "rise_Å": 2.23, "Bader_charge_e": [0.0, 2.62], "change_of_Löwdin_charge_e": 1.62, "back_bonds_an_atom": {"before": 8.0, "kept": 0.0, "broken": 8.0}}], "broken_back_bonds_in_the_cell": 8}, "levels_eV": {"work_function_before_and_after": {"r²SCAN+rVV10": [4.42, 4.58], "RPBE": [4.24, 4.41], "rev-vdW-DF2": [4.44, 4.64]}, "its_change": {"r²SCAN+rVV10": 0.16, "RPBE": 0.18, "rev-vdW-DF2": 0.2}}, "other_structures": {"others_that_r²SCAN+rVV10_relaxed_to_within_0.01_to_0.2_eV_a_cell": 5, "some_with_other_sites_or_bonds (which needn't be the next lowest)": [{"r²SCAN+rVV10_energy_above_this_one_eV_a_cell": 0.02, "added_atoms": "2 F bonded to 1 Al; 2 F bonded to 2 Al, with at least one of those over 0.6 Å above it. Broken bonds of the surface's own: 8."}, {"r²SCAN+rVV10_energy_above_this_one_eV_a_cell": 0.13, "added_atoms": "4 F bonded to 2 Al. Broken bonds of the surface's own: 0."}]}, "structure": {"about": "Relaxed in r²SCAN+rVV10, in Cartesian Å, and without its 48 deepest atoms.", "cell": [[11.281, 0.0, 0.0], [0.0, 11.281, 0.0], [0.0, 0.0, 27.0]], "added": ["F 7.05 6.65 13.91", "F 7.05 4.85 11.75", "F 8.47 7.11 11.56", "F 5.63 7.11 11.56"], "others": ["Al 7.05 6.49 12.29", "Al 4.25 7.05 10.09", "Al 9.85 7.05 10.09", "Al 1.41 7.05 10.08", "Al 1.41 9.88 10.05", "Al 1.41 1.40 10.05", "Al 9.88 1.41 10.05", "Al 4.22 1.41 10.05", "Al 1.41 4.22 10.04", "Al 4.23 9.90 10.04", "Al 9.87 9.90 10.04", "Al 7.05 1.41 10.02", "Al 7.05 4.09 10.01", "Al 9.93 4.21 10.01", "Al 4.17 4.21 10.01", "Al 7.05 9.98 9.98", "Al 8.44 5.65 8.09", "Al 5.66 5.65 8.09", "Al 5.65 8.44 8.07", "Al 8.45 8.44 8.07", "Al 2.81 8.46 8.01", "Al 0.01 8.46 8.01", "Al 2.81 0.00 7.99", "Al 0.01 0.00 7.99", "Al 0.01 5.64 7.99", "Al 2.81 5.64 7.99", "Al 0.01 2.81 7.99", "Al 2.81 2.81 7.99", "Al 5.63 0.01 7.98", "Al 8.47 0.01 7.98", "Al 8.48 2.79 7.98", "Al 5.62 2.79 7.98"]}, "run_times": ["r²SCAN+rVV10 relaxation of the starting surface in our DFT code, with other functionals' single points (80 atoms): 483 s on 16 vCPUs (AMD EPYC).", "r²SCAN+rVV10 relaxations of a gas in our DFT code, with other functionals' single points, 7 runs (1 to 4 atoms): 29 to 1,851 s each on 8 vCPUs (AMD EPYC, Intel Xeon).", "relaxations with the treatment undone, on the learned potential PET-MAD-S (1.6): 51 s on 32 vCPUs (AMD EPYC 9755).", "r²SCAN+rVV10 relaxations of the surfaces that products leave behind, in our DFT code, with other functionals' single points, 2 runs (79 to 80 atoms): 446 to 1,031 s each on 32 vCPUs (Intel Xeon).", "basin hopping on the learned potentials PET-MAD-XS and PET-MAD-S (1.6), 2 runs (84 atoms): 578 to 914 s each on 16 vCPUs (AMD EPYC, Intel Xeon).", "random changes to structures, with no calculation: 6 s on 4 vCPUs (AMD EPYC).", "relaxations with a learned potential, and not DFT, 3 runs (84 atoms): 1 to 21 s each on one shared H100.", "r²SCAN+rVV10 relaxations of a coverage's candidates in our DFT code, with other functionals' single points (84 atoms): 1,893 s on 32 vCPUs (Intel Xeon)."]}